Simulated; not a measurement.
{"formula": "BaSe2", "space_group": "I4/mmm", "property": "effective masses", "method": {"name": "r²SCAN+rVV10 without spin–orbit coupling or phonons, as the bare bands' conductivity masses, averaged over each edge's carriers at 300 K", "program": "The DFT code and BoltzTraP2 26.3.1", "known_error": "In our tests against HSE06 with spin–orbit coupling, r²SCAN's mean masses were 8% off for the electrons of 12 semiconductors and 13% off for the holes of nine, which were mostly too light."}, "notes": ["A carrier's mass is the harmonic mean over directions.", "The distance to the next band is the least at one k-point, among the states within 0.1 eV of the edge.", "Coordinates of k are in the reciprocal axes of the conventional cell.", "The remaining notes are on the crystal's structure and ground state.", "The gap in r²SCAN+rVV10 is typically 20 to 30% too narrow, by our tests."], "caution": "The crystal's structure or ground state is in some doubt; see the notes after the results.", "values": {"electron_mass_mₑ": 0.94, "electron_masses_by_direction_mₑ": {"in the ab plane": 1.1, "along c": 0.73}, "electron_density_of_states_mass_mₑ": 1.5, "effective_density_of_conduction_states_at_300_K_per_cm3": 4.4e+19, "conduction_bottom_at": "near k = (0, 0, 0.78)", "distance_to_the_next_conduction_band_eV": 0.27, "hole_mass_mₑ": 0.91, "hole_masses_by_direction_mₑ": {"in the ab plane": 0.96, "along c": 0.83}, "hole_density_of_states_mass_mₑ": 3.1, "effective_density_of_valence_states_at_300_K_per_cm3": 1.4e+20, "valence_top_at": "near k = (0.25, 0, 1)", "distance_to_the_next_valence_band_eV": 0.0}, "structure": {"cell": {"a": 4.423, "c": 9.931}, "sites": [["Ba", "2a", 0, 0, 0], ["Se", "4e", 0, 0, 0.3793]], "relaxed_in": "r²SCAN+rVV10", "starting_structure": "a calculated one from the Alexandria database"}, "ground_state": {"method": "r²SCAN+rVV10", "program": "dft", "energy_above_hull_meV_per_atom": 78, "magnetic_order": "none"}, "notes_on_the_results": {"notes": ["The remaining notes are on the crystal's structure and ground state.", "The crystal's strongest bonds, judged by their lengths, formed layers before its relaxation, and now form a three-dimensional network.", "Another structure of this formula, a measured one (COD 7221479) in space group C2/c, lies 67 meV per atom below the crystal."]}, "run_times": {"this_property": ["r²SCAN+rVV10 single point with band energies, 7 runs (3 atoms, 5×5×5 k-mesh): from 9 s (bands at 2 k-points) to 20 s (bands at 320 k-points) on 4 vCPUs (Intel Xeon), summing to 97 s.", "BoltzTraP2, band interpolation and Boltzmann transport (3 atoms, 4 bands, 615 irreducible k-points): 40 s on 4 vCPUs (AMD EPYC).", "Together these used 9.1 vCPU-minutes."]}}